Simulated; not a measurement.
{"formula": "Ca2AgZn6", "space_group": "Fm-3m", "property": "electric field gradients and quadrupole couplings", "method": {"name": "r²SCAN", "program": "dft", "known_error": "In our tests on 74 crystals, 83 quadrupole couplings of various elements lay typically 10% from the measured ones, and within 25% four times in five, though small ones can be far off."}, "notes": ["The gradients are for atoms at rest. Vzz is the tensor's principal value of largest size. A coupling is the size of eQVzz/h, for the isotope's tabulated quadrupole moment Q (Stone, IAEA, INDC(NDS)-0833, 2021)."], "values": {"sites": {"Ca": {"Vzz_1e21_V_per_m2": 0.0}, "Ag": {"Vzz_1e21_V_per_m2": 0.0}, "Zn": {"Vzz_1e21_V_per_m2": -1.65, "asymmetry": 0.0, "Vzz_axis": "along ⟨100⟩ (towards a neighbouring Ag)", "isotope": "67Zn", "quadrupole_coupling_size_MHz": 4.88, "highest_NQR_line_MHz": 1.46}}}, "structure": {"cell": {"a": 8.9}, "sites": [["Ca", "8c", 0.25, 0.25, 0.25], ["Ag", "4a", 0, 0, 0], ["Zn", "24e", 0.2902, 0, 0]], "relaxed_in": "r²SCAN", "starting_structure": "a calculated one from the Alexandria database"}, "ground_state": {"method": "r²SCAN", "program": "dft", "energy_above_hull_meV_per_atom": 117, "magnetic_order": "none"}, "notes_on_the_results": {"notes": ["Among the atoms of Zn, Vzz lies along 3 different directions."]}, "run_times": {"this_property": ["r²SCAN single point with electric field gradients, 2 runs (9 atoms): 16 s (10×10×10 k-mesh) and 28 s (13×13×13 k-mesh) on 4 vCPUs (Intel Xeon)."]}}